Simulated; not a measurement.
{"formula": "TaS2", "space_group": "P6_3/mmc", "property": "phonon-limited electrical resistivity", "method": {"name": "An attempt at harmonic phonons and their coupling to each spin's electrons by linear response in PBEsol, without spin–orbit coupling", "program": "dft", "known_error": "It leaves out magnons and disorder of the spins, and in our tests it gave 0.24 to 0.79 times the measured resistivities of seven magnets that are ordered at 300 K, and Fe's current a polarisation of 21%, against 77% measured in a film (arXiv:2412.20531)."}, "notes": ["It's in PBEsol since the DFT code's linear response in r²SCAN doesn't take magnets.", "The remaining notes are on the crystal's structure and ground state.", "r²SCAN+rVV10 can give a metal moments that are too large, or that the real one lacks, and can choose the wrong order."], "caution": "The crystal's structure or ground state is in some doubt; see the notes after the results.", "values": {"resistivity_300K_microohm_cm": null}, "structure": {"cell": {"a": 3.344, "c": 23.96}, "sites": [["Ta", "2a", 0, 0, 0], ["Ta", "2b", 0, 0, 0.25], ["S", "4f", "1/3", "2/3", 0.0637], ["S", "4f", "1/3", "2/3", 0.6854]], "relaxed_in": "r²SCAN+rVV10", "starting_structure": "a calculated one from the Materials Cloud three-dimensional crystals database, as copied in the data set Massive Atomic Diversity"}, "ground_state": {"method": "r²SCAN+rVV10", "program": "dft", "energy_above_hull_meV_per_atom": 0, "magnetic_order": "antiferromagnetic", "kind_of_order_is_decided_in_this_method": false}, "notes_on_the_results": {"notes": ["No value is given. PBEsol loses its moments, so the response would be of another state than the ground state's. Either state may be the real one.", "The remaining notes are on the crystal's structure and ground state.", "The magnetic order is undecided, since the states that were compared may fill their orbitals differently."]}, "run_times": {"this_property": ["PBEsol single point (48 atoms, 12 k-points, spin-polarised): 60 s on 4 vCPUs (AMD EPYC).", "PBEsol relaxation, 3 runs (48 atoms): from 52 s (132 k-points, spin-polarised, 2 steps) to 2.0 min (54 k-points, spin-polarised, 9 steps) on 16 vCPUs (AMD EPYC), summing to 3.9 min.", "Together these used 67 vCPU-minutes."]}}